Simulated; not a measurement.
{"formula": "SrCu3Al5", "space_group": "Cmcm", "property": "orbital make-up of the electronic states", "method": {"name": "r²SCAN, with Löwdin's projections of the states", "program": "our DFT code", "known_error": "In our tests on 61 crystals, our DFT code and VASP agreed within 0.05 eV on a centre and 1 point on a share nine times in ten, but another choice of orbitals often changes a share by 10 to 60% of itself, and typically moves a centre by 0.1 eV, or by 0.3 for an early metal's d and 0.7 for a metal's p."}, "notes": ["Our DFT code projects the states on free atoms' orbitals, made orthogonal by Löwdin's method, and our own script averages over energy, so counts and shares are approximate.", "A shell's centre is the mean energy of the middle 80% of its filled states, over all its element's atoms, and its marks are the means around their 10% and 90% points. Its count includes its share of the bonds, so a formally empty shell has one too.", "Energies are from the Fermi level, and states are counted down to −12 eV, or −17 for Al 3p. A shell may have gaps between its marks, so its centre is a mean and needn't be a level. Weight in a distant band can pull a mark far out, and the centre too.", "Densities of states are of both spins, and are converged to about 5%, except beside narrow peaks and in dips. Those at the Fermi level are averaged over about 0.1 eV, so beside a steep edge they take in its tail.", "The rest of the states lies in shells that aren't named, such as most elements' outer s, or in no orbital, as between the atoms. Most metals' empty p shells aren't projected on, so their neighbours' counts and shares take in part of that weight.", "The empty d shell of Sr is projected on for the shares, and not for the counts.", "The d shell of Sr is wide enough to take in part of the neighbours' states, so its weight at the Fermi level can be too high."], "values": {"filled_shells": {"Cu 3d": {"electrons_per_atom": 9.7, "centre_eV": -3.88, "lower_mark_eV": -4.8, "upper_mark_eV": -3.0}, "Al 3p": {"electrons_per_atom": 2.5, "centre_eV": -3.48, "lower_mark_eV": -7.6, "upper_mark_eV": -0.7}}, "states_at_the_fermi_level_per_eV_per_atom": 0.3, "mean_states_per_eV_per_atom_in_ranges_from_the_fermi_level": {"−1.5 to 0 eV": 0.36, "−0.3 to 0 eV": 0.33, "0 to 0.3 eV": 0.27, "0 to 1.5 eV": 0.25}, "shares_at_the_fermi_level_percent": {"Al 3p": 55, "Sr 4d": 16, "Cu 3d": 8, "the rest": 22}, "states_at_the_fermi_level_per_eV_per_atom_of_its_element": {"Sr 4d": 0.43, "Cu 3d": 0.073, "Al 3p": 0.3}}, "structure": {"cell": {"a": 3.998, "b": 12.508, "c": 12.71}, "sites": [["Sr", "4c", 0, 0.1588, 0.25], ["Cu", "4c", 0, 0.8734, 0.25], ["Cu", "8f", 0, 0.3909, 0.5386], ["Al", "4a", 0, 0, 0], ["Al", "8f", 0, 0.1995, 0.5653], ["Al", "8f", 0, 0.441, 0.1492]], "relaxed_in": "r²SCAN", "starting_structure": "a calculated one from the Alexandria database"}, "ground_state": {"method": "r²SCAN", "program": "our DFT code", "energy_above_hull_meV_per_atom": 50, "magnetic_order": "none"}, "notes_on_the_results": {"notes": ["Within 1.5 eV of the Fermi level the density of states, per eV and atom and averaged over about 0.1 eV, is highest (0.46) at the lower end of that range. Within 1.5 eV of the Fermi level it is lowest (0.18) at +0.55 eV."]}, "run_times": {"this_property": ["Our DFT code, r²SCAN single point with density of states, 2 runs (18 atoms, 243 k-points, 1,734-point k-mesh for the density of states): 69 to 73 s each on 16 vCPUs (AMD EPYC).", "Of these, the runs added for the analysis of the shells (methods run: r²SCAN) used 19 vCPU-minutes.", "Of these, the runs added for the analysis of the Fermi level (methods run: r²SCAN) used 18 vCPU-minutes.", "A calculation may also rest on runs that weren't added for it."]}}